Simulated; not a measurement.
{"formula": "Ca6MgAl", "space_group": "I4/mmm", "property": "surface energy and work function", "of": {"face": "(1 0 1)", "terminations": ["Ca, with Al at 0.52 Å beneath it as cut", "Ca, with Ca at 0.78 Å and Mg at 1.30 Å beneath it as cut"]}, "method": {"name": "r²SCAN on a slab", "program": "dft", "known_error": "In our r²SCAN tests, work functions were 0.2 eV too low on average and up to 0.7 (37 faces of 16 crystals), and five elements' mean surface energies within 21% of measurement; compounds' are untested."}, "notes": ["The surface stress is rough: in our test on one face of a metal, it went from 0.8 to 1.9 N/m with the mesh and the thickness.", "The cut breaks 22.1 Ca–Ca (3.84 to 3.98 Å), 3.7 Ca–Al (3.32 Å) and 3.7 Ca–Mg (3.32 Å) bonds per nm², for the two new faces together.", "The slab's two sides differ, so its energy and stress are their means, and any pair of numbers is in the order of the terminations.", "The slab is bare and stoichiometric. A learned potential (PET-OMat) chose its cut and starting positions, from which r²SCAN relaxed it, with its middle held. A reconstruction may have been missed, and no other thickness was tried."], "structure": {"cell": {"a": 5.429, "c": 19.225}, "sites": [["Ca", "4e", 0, 0, 0.2492], ["Ca", "8g", 0, 0.5, 0.0992], ["Mg", "2a", 0, 0, 0], ["Al", "2b", 0, 0, 0.5]], "relaxed_in": "r²SCAN", "starting_structure": "a calculated one from the Alexandria database", "slab": {"atoms": 24, "thickness_A": 15.7, "surface_cell": {"a": 5.43, "b": 10.35, "gamma": 105.2}}}, "values": {"mean_surface_energy_J_per_m2": 0.63, "work_function_eV": [2.83, 2.86], "mean_tensile_surface_stress_averaged_over_directions_N_per_m": 0.5, "outer_atoms_move_out_from_slab_middle_A": [{"Ca": 0.06}, {"Ca": -0.01}]}, "ground_state": {"method": "r²SCAN", "program": "dft", "energy_above_hull_meV_per_atom": 36, "magnetic_order": "none"}, "notes_on_the_results": {"notes": ["Another cut of this face gives 0.63 J/m².", "Another cut of this face gives 0.64 J/m², as the mean of its two sides."]}, "run_times": {"this_property": ["The learned potential PET-OMat, first guess at the structure, which DFT may not use (8 atoms): 7 s on 4 vCPUs (AMD EPYC).", "The learned potential PET-OMat, screening and relaxations of candidate slabs, 3 runs (at most 112 atoms): from 37 s (1 face) to 4.8 min (14 faces) on 16 vCPUs (AMD EPYC), summing to 7.1 min.", "r²SCAN relaxation in a fixed cell, 6 runs (cell with vacuum): from 24 s (16 atoms, 49 k-points, 4 steps) to 5.8 min (48 atoms, 12 k-points, 12 steps) on 16 vCPUs, summing to 11 min.", "r²SCAN single point, 8 runs: from 12 s (16 atoms, 100 k-points, cell with vacuum) to 3.1 min (48 atoms, 25 k-points, cell with vacuum) on 16 vCPUs, summing to 11 min.", "r²SCAN single point, 3 runs (8 atoms): from 56 s (700 k-points) to 2.0 min (800 k-points) on 4 vCPUs (Intel Xeon), summing to 4.6 min.", "Together these used 8.1 vCPU-hours.", "These runs were for 6 cuts of its faces together."]}}